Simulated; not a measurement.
{"formula": "Mg2TiRh2", "space_group": "Cmmm", "property": "optical response and colour of a metal", "method": {"name": "r²SCAN", "program": "dft", "known_error": "In our tests on 21 metals, its reflectance near 633 nm missed the measured one by 4 percentage points in the median, but by 19 to 28 in copper, TiN and AuAl₂, and in an earlier test by 38 in VN."}, "notes": ["The spectrum is that of independent particles, without local fields or spin–orbit coupling. The free electrons' damping isn't calculated, but taken as 0.1 eV. The transitions between bands are smeared by 0.1 eV, and their lifetimes, which would smooth peaks and dips, are left out.", "A reflectance is a flat surface's at normal incidence, and the colour is that of its mirror reflection in daylight. They and ε are means over polarisations. The film is free-standing and has that mean ε, and the sunlight is AM1.5G. The sphere is far smaller than the wavelength, and a value for a range is a mean over photon energy.", "The lowest plasmon is taken as the first energy at which ε₁ rises through zero with an ε₂ under 2, or under 5 if that zero is sharp. The strongest peak of energy loss can lie far higher. Over 8 eV ε₁ often grazes zero, so the plasmon can be many eV wide, and another zero could have counted. Its energy hasn't been tested against measurement."], "values": {"unscreened_plasma_energy_of_free_electrons_eV": 3.63, "least_unscreened_plasma_energy_over_polarisations_eV": 2.64, "polarisation_of_plasmon_and_onset": "along b", "lowest_plasmon_eV": 9.91, "interband_onset_eV": null, "reflectance_percent": {"450 nm": 53, "550 nm": 53, "633 nm": 55, "650 nm": 55}, "permittivity_at_633_nm": {"ε1": -0.91, "ε2": 19}, "interband_ε2": {"0.5 eV": 54, "0.75 eV": 41, "1 eV": 33, "1.25 eV": 41, "1.5 eV": 30, "2 eV": 19, "3 eV": 16, "5 eV": 7.2}, "plasmonic_quality_−ε1/ε2_at_633_nm": 0.05, "colour_CIELAB": {"L*": 78, "a*": 1, "b*": 0, "C*": 1}, "sunlight_absorbed_by_an_opaque_piece_percent": 41, "daylight_through_a_10_nm_film_percent": 25, "width_of_hyperbolic_range_eV": 0.0, "absorption_of_a_small_sphere_in_water_um2_per_um3": {"400 to 700 nm": 16, "700 to 1350 nm": 4.1}, "mean_interband_ε2_from_800_to_2500_nm": 40}, "structure": {"cell": {"a": 3.054, "b": 18.507, "c": 3.035}, "sites": [["Mg", "4i", 0, 0.1714, 0], ["Ti", "2a", 0, 0, 0], ["Rh", "4j", 0, 0.4195, 0.5]], "relaxed_in": "r²SCAN", "starting_structure": "a calculated one from the Alexandria database"}, "ground_state": {"method": "r²SCAN", "program": "dft", "energy_above_hull_meV_per_atom": 51, "magnetic_order": "none"}, "notes_on_the_results": {"notes": ["The free electrons' plasma energy is 3.63 eV (2.6 along a, 5.0 along b and 2.8 along c). The plasmon is given for light polarised along b, where the crystal conducts best. That polarisation's ε₁ first rises through zero at 3.00 eV, but with an ε₂ of 7.4 that is too damped to count as a plasmon. The lowest zero that is sharp, or has little loss, is the plasmon at 9.91 eV.", "Up to 8 eV, the mean ε₂ of the transitions between bands has a local peak of 55 at 0.5 eV. For light polarised along b, the ε₂ of the transitions between bands is already over 1 at 0.3 eV, the lowest energy that is looked at, so no onset is given. A clear window, in which it stays under 1 just above the plasmon, is looked for only where the plasmon lies under 5 eV.", "At 633 nm, by axis, ε is 0.82 + 17i along a, −5.9 + 16i along b and 2.3 + 24i along c. Depending on the polarisation, it reflects 50% along a, 58% along b and 55% along c, a contrast of 8 points.", "The absorption of a small sphere of it in water has no strong, clear peak between 0.5 and 5 eV, but rises to 63 μm² per μm³ by 5 eV. The sphere's plasmon needs ε₁ near −3.5 and a small ε₂.", "From 1.76 eV to 3.82 eV, ε₁ is negative for one polarisation and positive for another, and that is the widest of several such stretches. But to count as hyperbolic it has to be larger in size than ε₂ in both, and no such range is 0.05 eV wide. Within that stretch it comes nearest at 2.56 eV, where ε is 7.1 + 18i along a, −7.8 + 12i along b and 0.61 + 20i along c."]}, "run_times": {"this_property": ["r²SCAN single point with independent-particle optics (5 atoms, 672 k-points, 336-point k-mesh for the optics, 76 bands, k·p interpolation between the k-points): 69 s on 4 vCPUs (AMD EPYC)."]}}